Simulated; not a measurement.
{"reaction": "Ir(EtCp)(CO)2 + H2 → IrH(CO)2 + EtCpH", "what": "Exchange of EtCp in dicarbonyl(ethylcyclopentadienyl)iridium with H2, in the gas", "ligands": {"EtCp": "ethylcyclopentadienyl", "CO": "carbonyl"}, "about": "Each species is calculated as one uncharged molecule in vacuum, in its lowest form found, whatever its form in a real solid, liquid or vapour. Molecules are chosen to fill series, and some have never been made.", "series": ["Exchange of X in Ir(CO)2X with H2, in the gas"], "method": {"program": "The DFT code, in Gaussian basis sets, with all electrons and scalar relativity (X2C).", "structures": "Shapes, conformers and spins were searched with the learned potential OrbMol-v2. The lowest few of each spin were then relaxed in PBE0-D3(BJ), which also gave the harmonic vibrations. That used x2c-TZVPPall on C and H, and the energies' basis on other atoms.", "energies": "Single points on those structures, each with a search for lower electronic states, in x2c-TZVPPall (quadruple zeta from K on) with added diffuse functions, and with no counterpoise correction. Open shells are unrestricted, and so is a singlet where that lowers it. Each species has the spin that is lowest in ωB97M-V, which is the main method. ωB97M(2) is a double hybrid. Its second-order term can fail badly for a partly filled d shell, above all in the first row.", "CCSD(T)": "On restricted Hartree–Fock orbitals, in x2c-TZVPPall, plus MP2's change on going to x2c-QZVPPall with added diffuse functions. Hf to Hg instead have cc-pwCVTZ-PP and cc-pwCVQZ-PP, with core potentials. The valence is correlated, with any shells just under it, and the rest is frozen. It isn't extrapolated to a complete basis.", "thermal_terms": "An ideal gas at 1 bar, of rigid rotors with PBE0-D3(BJ)'s unscaled harmonic vibrations. The entropy of modes under about 100 cm⁻¹ is damped by Grimme's formula. Only one conformer counts, so entropies and free energies of floppy molecules are rough. All the methods share these terms, and the spin–orbit shift.", "charges_and_bond_orders": "Intrinsic charges and spin populations come from the DFT code's own form of intrinsic atomic orbitals, and bond orders are Wiberg–Mayer indices in similar orbitals.", "spin_orbit_coupling": "Its shift is that of self-consistent two-component PBE0, in a triple-zeta basis with spin–orbit core potentials on heavy atoms. A light degenerate radical has its first-order lowering instead, and a free F, Cl or Br atom has its hydride's shift plus that lowering (an atom's from the DFT code's built-in PBE atom)."}, "check_against_measurements": "This reaction counts as unchecked, as the check had too few cases like it. On 30 measured exchange enthalpies (nearly all the mean, per ligand, of replacing all of a centre's halides, methyls or hydrides with HF or water), ωB97M-V is off by a mean of 5 kJ/mol (11%), and passes the marks that were set beforehand.", "check_of_the_search": "Of 139 random reactions that were searched again, with 2.5 times the effort and other random starts, 0 of 263 species and 2 of 32 saddles came out over 4 kJ/mol lower. The largest fall in a barrier was 41 kJ/mol (13%). The reaction enthalpies moved by a mean of 0.1 kJ/mol (0.04%). That leaves out 1 whose repeat hadn't ended.", "products_less_reactants": {"enthalpy_at_298_K_kJ_per_mol": {"ωB97M-V": 212.7, "PBE0-D3(BJ)": 206.2, "r²SCAN-D4": 202.5, "ωB97M(2)": 239.7, "CCSD(T)": 212.0}, "agreement": "The 5 values agree on its sign. They span 37 kJ/mol, or 17% of ωB97M-V's.", "its_parts_kJ_per_mol": {"ωB97M-V electronic energy": 204.5, "spin–orbit shift": -1.0, "PBE0-D3(BJ) zero-point energy": 14.2, "heating to 298 K": -4.9}, "PBE0-D3(BJ)_entropy_at_298_K_J_per_mol_K": 73, "ωB97M-V_Gibbs_energy_at_1_bar_kJ_per_mol": {"298 K": 191, "500 K": 175, "700 K": 161}, "D3(BJ)_dispersion's_part_of_PBE0's_value_kJ_per_mol": 16.6}, "barrier": {"path": "One step, in the reactant's spin, in which one molecule of the co-reactant binds to the centre, and passes a hydrogen to the leaving ligand's donor atom. No other mechanism was searched, and one may be faster. Oxidative addition followed by reductive elimination, a common path on a centre with d electrons to spare, wasn't searched.", "search": "It's the lowest found in 24 tries with the learned potential OrbMol-v2, refined in PBE0-D3(BJ). Only the potential's own saddle, which lies close by, was followed downhill to both sides.", "check_against_measurements": "This kind of step is unchecked, as the check had no such case. A check on 9 measured activation energies (of β-hydride elimination from alkyls of B, Al and Ga, and of the decay of SiH4, Si2H6 and GeH4) missed its marks, as only 5 gave a saddle in PBE0. With ωB97M-V added for such saddles, 9 of the same cases give one, and ωB97M-V is off by a mean of 10 kJ/mol (6.3%), and most on Si2H6, whose saddle lies under its products. Its changes between like molecules are 83% off, and too few are clear for a verdict.", "notes": ["In enthalpy the saddle lies below the separate products, so parting those takes more than this barrier."], "from_the_separate_reactants_to_the_saddle_without_tunnelling": {"enthalpy_at_298_K_kJ_per_mol": {"ωB97M-V": 163.7, "PBE0-D3(BJ)": 143.3, "r²SCAN-D4": 137.8, "ωB97M(2)": 168.1, "CCSD(T)": 160.9}, "agreement": "The 5 values agree on its sign. They span 30 kJ/mol, or 19% of ωB97M-V's.", "its_parts_kJ_per_mol": {"ωB97M-V electronic energy": 165.7, "spin–orbit shift": -0.7, "PBE0-D3(BJ) zero-point energy": 5.2, "heating to 298 K": -6.5}, "PBE0-D3(BJ)_entropy_at_298_K_J_per_mol_K": -120, "ωB97M-V_Gibbs_energy_at_1_bar_kJ_per_mol": {"298 K": 199, "500 K": 224, "700 K": 250}, "D3(BJ)_dispersion's_part_of_PBE0's_value_kJ_per_mol": -8.9}, "saddle_in_PBE0-D3(BJ)": {"imaginary_wavenumber_cm⁻¹": 1183, "breaking": [{"bond": "H–H", "length_Å": 1.162, "order": 0.3}, {"bond": "Ir–C", "length_Å": 2.875, "order": 0.04}], "forming": [{"bond": "C–H", "length_Å": 1.479, "order": 0.39}, {"bond": "Ir–H", "length_Å": 1.676, "order": 0.38}], "moving_hydrogen's_intrinsic_charge_e": 0.13, "centre's_intrinsic_charge_e": 0.42, "atoms_Å": "Ir 0.000 0.000 0.000; C 0.284 -2.742 0.816; C -0.873 -1.836 0.980; C -2.253 -2.190 0.497; C -2.352 -2.576 -0.969; C -0.557 -1.048 2.114; C 0.636 -1.541 2.707; C 1.093 -2.615 1.971; H 0.291 -3.574 0.125; H -2.936 -1.366 0.717; H -2.593 -3.033 1.111; H -3.373 -2.866 -1.220; H -1.702 -3.421 -1.203; H -2.060 -1.748 -1.616; H -1.227 -0.332 2.570; H 1.119 -1.110 3.572; H 2.027 -3.136 2.128; C 0.857 1.247 -1.066; O 1.398 1.990 -1.744; C -1.661 0.787 -0.390; O -2.660 1.292 -0.613; H 1.519 -0.598 0.378; H 0.999 -1.617 0.176"}}, "rates": {"method": "Transition-state theory for this one path, with no tunnelling or recrossing, for a free precursor molecule in 100 Pa of the co-reactant. It's capped where the step or its reverse would outrun the collisions of hard spheres 5 Å across. Oxidative addition followed by reductive elimination, a common path on a centre with d electrons to spare, wasn't searched. It's the forward rate alone, in the high-pressure limit, so a small molecule at a reactor's pressure can be far slower, and a surface far faster. The rates aren't checked against measurements, and an error of 10 kJ/mol changes one 8-fold at 300 °C. The methods share their entropies, whose error can be tenfold too, and isn't in the spread.", "200 °C": {"log10_of_the_rate_per_s": {"ωB97M-V": -14.4, "PBE0-D3(BJ)": -12.2, "r²SCAN-D4": -11.8, "ωB97M(2)": -15.9, "CCSD(T)": -14.1}, "spread_across_methods_in_powers_of_ten": 4.1, "in_ωB97M-V": {"set_by": "the saddle", "ΔH_kJ_per_mol": 162, "log10_of_the_prefactor_of_exp(−ΔH/RT)_per_s": 3.4}}, "300 °C": {"log10_of_the_rate_per_s": {"ωB97M-V": -11.2, "PBE0-D3(BJ)": -9.4, "r²SCAN-D4": -8.9, "ωB97M(2)": -11.6, "CCSD(T)": -11.0}, "spread_across_methods_in_powers_of_ten": 2.8, "in_ωB97M-V": {"set_by": "the saddle", "ΔH_kJ_per_mol": 161, "log10_of_the_prefactor_of_exp(−ΔH/RT)_per_s": 3.4}}, "400 °C": {"log10_of_the_rate_per_s": {"ωB97M-V": -9.0, "PBE0-D3(BJ)": -7.4, "r²SCAN-D4": -7.0, "ωB97M(2)": -9.3, "CCSD(T)": -8.8}, "spread_across_methods_in_powers_of_ten": 2.4, "in_ωB97M-V": {"set_by": "the saddle", "ΔH_kJ_per_mol": 160, "log10_of_the_prefactor_of_exp(−ΔH/RT)_per_s": 3.5}}}, "species": [{"species": "Ir(EtCp)(CO)2", "name": "dicarbonyl(ethylcyclopentadienyl)iridium", "formula": "C9H9IrO2", "spin": "singlet", "spins_tried": ["singlet", "triplet"], "starts_relaxed": {"by the learned potential": 38, "by DFT, until clearly higher": 6}, "in_PBE0-D3(BJ)": {"bonds_to_the_centre": [{"ligand": "EtCp", "count": 1, "binds": "by 5 of its 5 possible donor atoms", "distances_Å": {"Ir–C": [2.237, 2.238, 2.275, 2.284, 2.295]}, "sum_of_those_bonds'_orders": 1.05, "ligand's_intrinsic_charge_e": -0.35}, {"ligand": "CO", "count": 2, "distances_Å": {"Ir–C": 1.843}, "bond_order": 1.13, "relaxed_force_constant_N_per_m": 441, "ligand's_intrinsic_charge_e": -0.13}], "angles_degrees": {"C–Ir–C": [88], "C–Ir–EtCp": [136]}, "centre's_charge_e": {"intrinsic": 0.62, "Bader": 0.54}, "dipole_moment_D": 4.15, "highest_filled_level_eV": -5.92, "orbital_gap_eV": 5.21, "zero_point_energy_kJ_per_mol": 415.8, "entropy_at_298_K_J_per_mol_K": 467, "strongest_harmonic_infrared_bands_[cm⁻¹,km/mol]": [[580, 33], [625, 25], [2069, 960], [2132, 951], [3133, 46]], "atoms_Å": "Ir 0.000 0.000 0.000; C 0.164 -2.276 0.105; C -1.117 -1.919 0.584; C -2.443 -2.361 0.059; C -2.494 -2.545 -1.447; C -0.909 -1.082 1.735; C 0.483 -0.974 1.998; C 1.148 -1.668 0.952; H 0.371 -2.886 -0.759; H -3.199 -1.636 0.371; H -2.706 -3.303 0.555; H -3.491 -2.854 -1.764; H -1.791 -3.311 -1.781; H -2.239 -1.614 -1.956; H -1.698 -0.651 2.332; H 0.944 -0.437 2.809; H 2.216 -1.764 0.839; C 1.194 0.785 -1.164; O 1.942 1.266 -1.888; C -1.155 1.389 -0.353; O -1.884 2.250 -0.562"}}, {"species": "H2", "name": "hydrogen", "formula": "H2", "smiles": "[H][H]", "spin": "singlet"}, {"species": "IrH(CO)2", "name": "dicarbonylhydridoiridium", "formula": "C2HIrO2", "spin": "singlet", "spins_tried": ["singlet", "triplet"], "starts_relaxed": {"by the learned potential": 22, "by DFT, until clearly higher": 12}, "in_PBE0-D3(BJ)": {"bonds_to_the_centre": [{"ligand": "H", "count": 1, "distances_Å": {"Ir–H": 1.532}, "bond_order": 0.92, "relaxed_force_constant_N_per_m": 354, "ligand's_intrinsic_charge_e": 0.03}, {"ligand": "CO", "count": 2, "distances_Å": {"Ir–C": 1.883}, "bond_order": 0.99, "relaxed_force_constant_N_per_m": 315, "ligand's_intrinsic_charge_e": -0.09}], "angles_degrees": {"C–Ir–C": [151], "C–Ir–H": [86]}, "centre's_charge_e": {"intrinsic": 0.15, "Bader": 0.32}, "dipole_moment_D": 1.38, "highest_filled_level_eV": -6.93, "orbital_gap_eV": 3.9, "zero_point_energy_kJ_per_mol": 64.1, "entropy_at_298_K_J_per_mol_K": 331, "strongest_harmonic_infrared_bands_[cm⁻¹,km/mol]": [[225, 9], [449, 90], [621, 12], [2084, 2052], [2175, 106]], "atoms_Å": "Ir 0.000 0.000 0.000; H 0.226 -1.398 -0.582; C -1.836 -0.409 -0.095; O -2.920 -0.657 -0.347; C 1.637 0.451 -0.815; O 2.534 0.694 -1.476"}}, {"species": "EtCpH", "name": "1-ethylcyclopentadiene", "formula": "C7H10", "smiles": "CCC1=CC=CC1", "spin": "singlet"}], "run_times": ["search over shapes, conformers and spins, with the learned potential OrbMol-v2, 4 runs (2 to 21 atoms): 10 to 235 s each on 4 vCPUs (AMD EPYC).", "PBE0-D3(BJ) relaxations and vibrations, in the DFT code (21 atoms): 932 s on 16 vCPUs (AMD EPYC).", "single points in four functionals, with PBE0's charges and bond orders, in the DFT code, 2 runs (21 to 23 atoms): 142 to 162 s each on 16 vCPUs (AMD EPYC).", "PBE0-D3(BJ) relaxations and vibrations, in the DFT code, 2 runs (2 to 6 atoms): 3 to 1,469 s each on 4 vCPUs (AMD EPYC).", "single points in four functionals, with PBE0's charges and bond orders, in the DFT code, 2 runs (2 to 6 atoms): 10 to 126 s each on 4 vCPUs (AMD EPYC).", "PBE0-D3(BJ) relaxations and vibrations, in the DFT code (17 atoms): 26 s on 8 vCPUs (AMD EPYC).", "single points in four functionals, with PBE0's charges and bond orders, in the DFT code (17 atoms): 40 s on 8 vCPUs (AMD EPYC).", "PBE0 single points without and with spin–orbit coupling, in the DFT code, 2 runs (21 to 23 atoms): 19 to 29 s each on 8 vCPUs (AMD EPYC).", "CCSD(T) in a triple-zeta basis, and MP2 in a quadruple-zeta one, in the DFT code, 2 runs (21 to 23 atoms): 36 to 53 s each on one H200.", "PBE0 single points without and with spin–orbit coupling, in the DFT code, 3 runs (2 to 17 atoms): 3 to 8 s each on 4 vCPUs (AMD EPYC).", "CCSD(T) in a triple-zeta basis, and MP2 in a quadruple-zeta one, in the DFT code (2 atoms): 3 s on 4 vCPUs (AMD EPYC).", "CCSD(T) in a triple-zeta basis, and MP2 in a quadruple-zeta one, in the DFT code (6 atoms): 34 s on 8 vCPUs (AMD EPYC).", "CCSD(T) in a triple-zeta basis, and MP2 in a quadruple-zeta one, in the DFT code (17 atoms): 94 s on 16 vCPUs (AMD EPYC).", "search for the saddle point, with the learned potential OrbMol-v2 (23 atoms): 345 s on 4 vCPUs (AMD EPYC).", "PBE0-D3(BJ) saddle search and vibrations, in the DFT code (23 atoms): 184 s on 16 vCPUs (AMD EPYC)."]}